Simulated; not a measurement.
{"formula": "Pt2Sn5", "space_group": "R-3m", "property": "orbital make-up of the electronic states", "method": {"name": "r²SCAN, with Löwdin's projections of the states", "program": "our DFT code", "known_error": "In our tests on 61 crystals, our DFT code and VASP agreed within 0.05 eV on a centre and 1 point on a share nine times in ten, but another choice of orbitals often changes a share by 10 to 60% of itself, and typically moves a centre by 0.1 eV, or by 0.3 for an early metal's d and 0.7 for a metal's p."}, "notes": ["Our DFT code projects the states on free atoms' orbitals, made orthogonal by Löwdin's method, and our own script averages over energy, so counts and shares are approximate.", "A shell's centre is the mean energy of the middle 80% of its filled states, over all its element's atoms, and its marks are the means around their 10% and 90% points. Its count includes its share of the bonds, so a formally empty shell has one too.", "Energies are from the Fermi level, and states are counted down to −12 eV, or −17 for Sn 5s and Sn 5p. A shell may have gaps between its marks, so its centre is a mean and needn't be a level. Weight in a distant band can pull a mark far out, and the centre too.", "Densities of states are of both spins, and are converged to about 5%, except beside narrow peaks and in dips. Those at the Fermi level are averaged over about 0.1 eV, so beside a steep edge they take in its tail.", "The rest of the states lies in shells that aren't named, such as most elements' outer s, or in no orbital, as between the atoms. Most metals' empty p shells aren't projected on, so their neighbours' counts and shares take in part of that weight.", "These states are calculated without spin–orbit coupling, which would split Pt 5d and Sn 5p.", "The remaining notes are on the crystal's structure and ground state.", "r²SCAN puts grey tin, the reference for Sn, about 0.1 eV per atom too far below white tin, the metal (against the real difference in Mehl et al., arXiv:2010.07168). So a metal's formation energy can be about 0.1 eV too high for each Sn atom, as our fit to measured intermetallics also finds, with a wide scatter. That changes its energy above the hull only where elemental Sn is a competing phase."], "structure": {"cell": {"a": 4.574, "c": 27.54}, "sites": [["Pt", "6c", 0, 0, 0.1021], ["Sn", "3a", 0, 0, 0], ["Sn", "6c", 0, 0, 0.202], ["Sn", "6c", 0, 0, 0.3936]], "relaxed_in": "r²SCAN", "starting_structure": "a calculated one from the Alexandria database"}, "values": {"filled_shells": {"Pt 5d": {"electrons_per_atom": 9.0, "centre_eV": -4.1, "lower_mark_eV": -5.9, "upper_mark_eV": -2.4}, "Sn 5s": {"electrons_per_atom": 1.5, "centre_eV": -7.52, "lower_mark_eV": -10.5, "upper_mark_eV": -1.9}, "Sn 5p": {"electrons_per_atom": 2.5, "centre_eV": -3.95, "lower_mark_eV": -8.5, "upper_mark_eV": -0.9}}, "states_at_the_fermi_level_per_eV_per_atom": 0.36, "mean_states_per_eV_per_atom_in_ranges_from_the_fermi_level": {"−1.5 to 0 eV": 0.34, "−0.3 to 0 eV": 0.34, "0 to 0.3 eV": 0.4, "0 to 1.5 eV": 0.43}, "shares_at_the_fermi_level_percent": {"Sn 5p": 54, "Sn 5s": 21, "Pt 5d": 19, "the rest": 7}, "states_at_the_fermi_level_per_eV_per_atom_of_its_element": {"Pt 5d": 0.24, "Sn 5s": 0.1, "Sn 5p": 0.27}}, "ground_state": {"method": "r²SCAN", "program": "our DFT code", "energy_above_hull_meV_per_atom": 67, "magnetic_order": "none"}, "notes_on_the_results": {"notes": ["Within 1.5 eV of the Fermi level the density of states, per eV and atom and averaged over about 0.1 eV, is highest (0.51) at +0.50 eV. Within 1.5 eV of the Fermi level it is lowest (0.26) at −0.55 eV."]}, "run_times": {"this_property": ["Our DFT code, r²SCAN single point with density of states (7 atoms, 9×9×9 k-mesh, 17×17×17 k-mesh for the density of states): 29 s on 16 vCPUs (AMD EPYC)."]}}